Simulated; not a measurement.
{"step": "Si2H6* → SiH3SiH2* + H*", "covered_by": "Cl*, 11 in the cell, or 9.9 a nm²", "face": "CoSi₂(111)", "about": "Part of a network of reactions for the thermal atomic layer deposition of CoSi2 on itself. The slab was cut from the crystal at rev-vdW-DF2's lattice (a = 5.349 Å), and is 10.7 Å thick, with its lowest 50% of atoms held and Si outermost. In rev-vdW-DF2 it had the lowest surface energy of 18 endings of 9 low-index faces that aren't polar, each in its smallest cell, at chemical potentials midway between those of the film's equilibria with its two neighbouring solids. In rev-vdW-DF2's tests of this slab with Cl, CO and an adatom, a finer k-mesh than the energies' moved an energy of adsorption by up to 0.02 eV (1.6%), a wider cell (where the site was the same) by 0.01 eV (1.2%), and more held layers by 0.09 eV (7.5%), where the percentages are of those energies' mean size.", "method": "Plane-wave PAW DFT in our DFT code. rev-vdW-DF2 made the structures and vibrations, from starts that learned potentials proposed, and r²SCAN+rVV10, optB88-vdW and RPBE are single points on those structures. optB88-vdW is close kin to rev-vdW-DF2, so their agreement shows little. RPBE has no dispersion, so it binds large fragments too weakly, to the slab and to each other. A star marks what is adsorbed. Energies are electronic, with no zero-point energy unless they say so. PET-MAD ran with D3 dispersion. The slab is Co36Si72, with its lowest 54 atoms held, in a cell of 1.12 nm² by 30 Å, with a dipole correction. Its k-mesh is 2×2 shifted for structures and 3×3 shifted for energies, which are extrapolated from a Gaussian smearing of 0.2 eV. Each energy had a search for lower electronic states. rev-vdW-DF2's also tested for a magnet, and the other methods have spin only where it found one. In a bond or a structure the slab's atoms are marked (s) and the layer's (l), and z is from the slab's highest atom under the layer alone. Atoms count as bonded within 1.22 times the sum of their covalent radii plus 0.1 Å, and hollows of different stacking aren't told apart. Wavenumbers are with the slab held still, so by the reduced mass the stretch of a bond to one of its atoms is too low, by up to about half where that atom is much the lighter. The layer is held still too, so the stretch of a heavy atom's bond to one of its light atoms can be several times too low. The layer's copies are spectators, and whatever the equation names is added to them. Every structure has that same count, which stay whole on the slab but are arranged anew, and its energy is taken against the layer alone, as its own search arranged it, which needn't be the lowest way. What is added can squeeze the spectators into the rest of a small cell, which can cost more than on a wide face at this coverage. Only a metal atom that is added, bare or in a complex, may bond to spectators, and not if one of its ligands is their like. Any other bond to one counts as another species, and so as another step. Whether such a layer would form, or last at a process's temperature, isn't tested here. Each reactant and product is at its lowest found, in a cell of its own with the whole layer. But Si2H6* was sought by landing the free molecule, so a lower form may lie behind a barrier. A path may pass through such a form, and the values still count from the given one.", "the_layer_alone_in_rev-vdW-DF2": {"copies_by_their_bonds": {"Cl to 1 Si": 9, "Cl to 1 Co and 1 Si": 2}, "it_rebuilds_the_face": "It moves atoms of the slab by up to about 1.5 Å."}, "search": "The learned potential PET-MAD began 18 scans and 40 guesses with the bonds half made, tried tops in 160 further arrangements of the spectators, and refined the lowest. DFT tried 3 of its lowest paths, and a lower one may exist. Moves between sites, of the spectators too, are taken to be faster than the step.", "known_errors": ["Against 15 barriers of small molecules on Ru, Rh, Ir and NiAl, derived from measurements (three are those of functionals that match molecular beams, one of them RPBE), the mean absolute error was 0.41 eV (46% of the mean size) in rev-vdW-DF2, 0.50 (55%) in r²SCAN+rVV10, 0.35 (39%) in optB88-vdW and 0.16 (18%) in RPBE. On average rev-vdW-DF2 put the 7 from the gas 0.56 eV (77%) too low, the 5 splittings on the surface 0.29 eV (31%) too low and the 3 recombinations 0.28 eV (22%) too high. In rev-vdW-DF2, 29 differences between them of over 0.2 eV (0.87 on average) were 58% off, and 86% had the right sign. So rev-vdW-DF2 missed our pass mark (0.2 eV and 25%, with differences under 50% off and 85% right in sign). RPBE met it. Trends between faces are barely tested. No measured case had a halogen, a precursor or a large ligand, or was on Mo or a silicide.", "That check is of clean faces. Among spectators only two values were checked, water's binding among O on Ru and CO's barrier to burning among O on Rh (with 0.44 of a layer, against the measured 0.5), and the mean absolute error was 0.18 eV (20% of the mean size) in rev-vdW-DF2, 0.33 (37%) in r²SCAN+rVV10, 0.18 (21%) in optB88-vdW and 0.27 (30%) in RPBE. These are too few for a pass.", "A lower arrangement may exist. A fragment that is no step's reactant has seldom had such a start.", "Of 161 random states and tops on covered faces, a search twice as long from another seed found one lower by over 0.1 eV for 29 (18%), by 1.12 eV at most, and only a higher one for 25. It found one for 1 of the 2 that had none.", "In 14 random cases with no spin in the narrower cells, VASP's r²SCAN+rVV10 gave the saddles' heights over their two ends within 0.008 eV of this program's on average (1.0% of their mean size), and 0.04 eV at worst."], "outcome": "The top is a saddle that was converged on DFT's forces, with a negative curvature along its mode. DFT relaxations from its two sides gave the structures before and after it. Those could stop at 0.05 eV/Å, so either may be a shelf and no true minimum.", "top_above_the_reactants_eV": {"covered": {"rev-vdW-DF2": 1.83, "r²SCAN+rVV10": 2.08, "optB88-vdW": 1.86, "RPBE": 2.71, "range": "0.88 eV, 42% of their mean size (0.25 eV without RPBE)"}}, "top_above_the_free_molecule_eV": {"covered": {"r²SCAN+rVV10": 1.81, "optB88-vdW": 1.47, "RPBE": 2.87, "signs": "agree"}}, "top_above_the_products_eV": {"covered": {"rev-vdW-DF2": 1.33, "r²SCAN+rVV10": 1.22, "optB88-vdW": 1.49, "RPBE": 1.45, "range": "0.27 eV, 20% of their mean size (0.27 eV without RPBE)"}}, "reaction_energy_eV": {"covered": {"rev-vdW-DF2": 0.5, "r²SCAN+rVV10": 0.86, "optB88-vdW": 0.37, "RPBE": 1.26, "range": "0.89 eV, 119% of their mean size (0.49 eV without RPBE)", "signs": "agree"}, "clean": {"rev-vdW-DF2": -1.43, "r²SCAN+rVV10": -2.02, "optB88-vdW": -1.06, "RPBE": -1.11}}, "rates": {"about": "By transition-state theory, at kT/h over the highest in free energy of the top and the two sides, with no tunnelling, diffusion or count of equivalent paths. Where two fragments meet, a constant is per site, and is to be multiplied by both coverages. The adsorbate's atoms vibrate harmonically on a rigid slab, with imaginary modes and those under 50 cm⁻¹ raised to that, which understates the entropy of what is loosely bound. They leave out the layer's own vibrations and the entropy of its arrangements.", "°C": [200, 300, 400], "forward": {"rev-vdW-DF2_zero_point_change_to_the_top_eV": -0.05, "rev-vdW-DF2_prefactor_over_the_top_at_300_°C_per_s": "9.6e+10", "log10_rate_constant_per_s": {"rev-vdW-DF2": [-7.9, -4.6, -2.3], "r²SCAN+rVV10": [-10.6, -6.8, -4.2], "optB88-vdW": [-8.3, -4.9, -2.6], "RPBE": [-17.4, -12.4, -9.0], "range": [9.5, 7.8, 6.7], "range_without_RPBE": [2.7, 2.2, 1.9]}}, "backward": {"rev-vdW-DF2_zero_point_change_to_the_top_eV": -0.08, "rev-vdW-DF2_prefactor_over_the_top_at_300_°C_per_s": "1.7e+13", "log10_rate_constant_per_s": {"rev-vdW-DF2": [-0.2, 2.2, 3.9], "r²SCAN+rVV10": [1.0, 3.2, 4.8], "optB88-vdW": [-1.9, 0.8, 2.7], "RPBE": [-1.4, 1.2, 3.0], "range": [2.9, 2.4, 2.1], "range_without_RPBE": [2.9, 2.4, 2.1]}}, "from_the_gas": {"about": "Of an ideal gas that is trapped at every collision, and then either leaves or takes this step, on 15 sites a nm². It assumes a free way to where the path begins, which may be a ready hole in the layer, so the real chance may be orders of magnitude lower.", "collisions_per_site_and_s_at_10_Pa": [10000.0, 9300.0, 8600.0], "log10_chance_per_collision_if_the_way_in_is_free": {"rev-vdW-DF2": [-20.3, -17.3, -15.2], "r²SCAN+rVV10": [-23.0, -19.6, -17.1], "optB88-vdW": [-19.5, -16.6, -14.6], "RPBE": [-34.3, -28.9, -25.0], "range": [14.8, 12.3, 10.4], "range_without_RPBE": [3.5, 3.0, 2.5]}}}, "in_rev-vdW-DF2": {"apart": {"Si2H6*": "it lies clear of the slab", "H*": "H to 1 Co and 1 Si", "SiH3SiH2*": "Si to 1 Si"}, "along_the_path": {"before": {"eV_against_the_top_on_the_structures_mesh": -1.02, "parting_Si1–H3_Å": 1.51, "bonded": "no bond to the slab"}, "top": {"eV_against_the_top_on_the_structures_mesh": 0.0, "parting_Si1–H3_Å": 2.05, "bonded": "Si to 1 Si; H to 1 Si"}, "after": {"eV_against_the_top_on_the_structures_mesh": -0.73, "parting_Si1–H3_Å": 2.88, "bonded": "Si to 1 Si; H to 1 Co"}}, "at_the_top": {"bonds_to_the_slab_Å": {"Si1–Si(s)": [2.84], "H3–Si(s)": [1.65]}, "own_bonds_Å": {"Si1–H2": 1.49, "Si1–H4": 1.5, "Si1–Si5": 2.35, "Si5–H6": 1.5, "Si5–H7": 1.49, "Si5–H8": 1.49}, "bader_charge_e": -0.16, "bader_charges_e": {"Si1": 1.38, "H2": -0.63, "H3": -0.46, "H4": -0.61, "Si5": 2.06, "H6": -0.63, "H7": -0.63, "H8": -0.63}, "work_function_eV": {"the_layer_alone": 5.8, "with_it": 5.24}, "wavenumbers_cm-1": "1045i 56 102 115 132 154 207 374 409 463 481 612 680 735 823 905 910 915 1469 2125 2138 2165 2182 2198", "to_the_nearest_spectators_Å": ["H4–Cl(l) 2.77", "H7–Cl(l) 2.93", "H8–Cl(l) 3.11"], "structure_Å": "Si1 0.00 0.00 2.33; H2 -1.35 -0.31 2.87; H3 0.00 -1.03 0.55; H4 0.20 1.48 2.42; Si5 1.39 -1.16 3.82; H6 0.77 -0.79 5.13; H7 2.81 -0.73 3.81; H8 1.27 -2.64 3.64; Si(s) -0.09 0.23 -0.50; Cl(l) 1.26 3.92 1.64; Cl(l) 5.15 -0.25 2.11; Cl(l) 1.10 -4.43 1.10"}}, "notes": ["On the clean face, the Si–H distance is already 2.05 Å in the minimum before the saddle, which is past what counts as a bond. ", "Where a top lies below the reactants or the products, the barrier is only the rise to the higher of those.", "In RPBE the reactant lies above the free molecule at this structure, so barriers and rates from that state mean little there."], "doubts": ["Some of these results are doubtful; see the notes after them."], "notes_on_the_results": {"doubts": ["Si2H6*, with the layer, moves an atom of the slab by about 1.47 Å, so it doesn't simply lie on the face as that was cut.", "H*, with the layer, moves an atom of the slab by about 1.44 Å, so it doesn't simply lie on the face as that was cut.", "SiH3SiH2*, with the layer, moves an atom of the slab by about 1.36 Å, so it doesn't simply lie on the face as that was cut.", "In rev-vdW-DF2 2 of 6 starts of SiH3SiH2* didn't stay as they were. The lowest of those moved an atom of the surface by 2.2 Å, 0.55 eV below the given state, which may be short-lived.", "SiH3SiH2* on the clean face is 0.34 eV higher in rev-vdW-DF2 in the lowest pose found with no bond past the usual limit.", "The top, with the layer, moves an atom of the slab by about 1.21 Å, so it doesn't simply lie on the face as that was cut."]}, "run_times": ["a search for a fragment's layers with the learned potential PET-MAD (126 atoms): 2,509 s on 16 vCPUs (AMD EPYC).", "anneals by molecular dynamics, and relaxations with a learned potential, and not DFT (119 atoms): 93 s on one shared H100.", "relaxations with a learned potential, and not DFT (119 atoms): 2 s on one shared H100.", "rev-vdW-DF2 relaxation of a slab in our DFT code, 5 runs (119 atoms): 69 to 124 s each on 16 vCPUs (AMD EPYC).", "rev-vdW-DF2 single point on a slab in our DFT code, with a search for lower electronic states, 4 runs (119 to 127 atoms): 31 to 1,109 s each on 16 vCPUs (AMD EPYC, Intel Xeon).", "a search for a fragment's poses with the learned potential PET-MAD (116 atoms): 354 s on 16 vCPUs (AMD EPYC).", "a search for a step's saddles with the learned potential PET-MAD, 2 runs (116 to 127 atoms): 3,237 to 3,984 s each on 16 vCPUs (AMD EPYC).", "a search for a fragment's poses among spectators with the learned potential PET-MAD (127 atoms): 959 s on 16 vCPUs (AMD EPYC).", "rev-vdW-DF2 search for a saddle and its ends in our DFT code, with the learned potential PET-MAD choosing the steps (127 atoms): 1,678 s on 16 vCPUs (Intel Xeon).", "r²SCAN+rVV10 single point on a slab in our DFT code, with a search for lower electronic states, 2 runs (119 to 127 atoms): 434 to 655 s each on 16 vCPUs (Intel Xeon).", "optB88-vdW single point on a slab in our DFT code, with a search for lower electronic states, 2 runs (119 to 127 atoms): 54 to 130 s each on 16 vCPUs (AMD EPYC).", "RPBE single point on a slab in our DFT code, with a search for lower electronic states, 2 runs (119 to 127 atoms): 49 to 51 s each on 16 vCPUs (AMD EPYC).", "rev-vdW-DF2 force constants of an adsorbate by finite differences in our DFT code, 2 runs (127 atoms): 338 to 339 s each on 16 vCPUs (AMD EPYC)."]}